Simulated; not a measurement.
{"material": "amorphous SiO₂/largely crystalline HfO₂ with an oxide layer of 75% Li and 25% W", "family": "dipole layers between amorphous silica and largely crystalline hafnia", "design": {"dopant": "Li", "codopant": "W", "share": 25}, "added_cations_1e14_per_cm2": {"Li": 5.44, "W": 1.81}, "method": "Learned potentials made this structure. NEP89 quenched the two films, and PET-MAD relaxed them, and then, with every mass set to 25 u, melted the middle of the stack at 5000 K, held it at 3200 K for 4.5 ps, cooled it to 1400 K in 9 ps and then to 100 K, and relaxed it. r²SCAN at 500 eV (PAW, Γ point, dipole correction) then relaxed it for up to 12 steps, towards 0.12 eV/Å. Atoms tagged 0 stayed where the potentials put them, and those tagged 2 moved as one body. The undoped stacks' and crystalline oxides' values were calculated beforehand in the DFT code, with the same PAW files. A threshold shift is the vacuum step of a blank, which is the same stack with a layer of HfO₂, less this stack's.", "check_against_measurements": "This method missed its check: for six elements, differences between mean shifts were 0.32 V off, where 0.25 was allowed and predicting no change gives 0.44. That supports a large change's direction, and not its size. The other quantities are unchecked. No measured shift was compared for Li. No measured shift was compared for W.", "limits": "There is no silicon channel, gate metal or fixed charge, and the layer was put at the interface by hand. The potentials have no explicit long-range electrostatics. PET-MAD's energies favour large dipoles more than r²SCAN's do, so it probably exaggerates differences between layers. The slab's free faces can set its gap. The melt's height is fixed by an assumed volume for each oxide, which the added thickness mostly repeats.", "note": "This is one small glass. Its step scatters from glass to glass by 0.6 to 1.2 V, depending on the layer, so only the mean of many is a prediction. A state's shares are as the DFT code divides it among the atoms, and another division would give other shares.", "zero_of_the_shifts": "The blank only adds HfO₂ to HfO₂, which should shift nothing, yet its vacuum step lies 0.26 ± 0.05 V from that of the stack with no layer, for an unknown cause. So the zero of these shifts is unsure by about that much, and those from the blank were mostly more negative than the measured ones.", "threshold_shift_of_all_cells_V": {"mean": -0.741, "standard_error": 0.079, "cells": 127, "mean_from_the_stack_with_no_layer": -0.474}, "r2SCAN": {"vacuum_step_hafnia_less_silica_eV": -0.086, "slab_gap_eV": 3.296, "highest_filled_state_shares": {"Si": 0.0, "O": 0.94, "Hf": 0.04, "Li": 0.02, "W": 0.0}, "lowest_empty_state_shares": {"Si": 0.01, "O": 0.41, "Hf": 0.04, "Li": 0.01, "W": 0.53}, "threshold_shift_V": -1.515, "largest_force_left_eV_per_angstrom": 1.021, "dopants": {"Li": {"effective_coordination_number": 3.02, "oxygen_bond_angstrom": 1.965, "share_of_its_oxygens_on_Si": 0.26, "share_of_its_oxygens_on_Hf": 0.79}, "W": {"effective_coordination_number": 3.89, "oxygen_bond_angstrom": 1.777, "share_of_its_oxygens_on_Si": 0.12, "share_of_its_oxygens_on_Hf": 0.62}}, "Si_O_Si_bridges": 45, "oxygens_on_one_Si": 6, "O_O_bonds": 0}, "structure_from_the_learned_potentials": {"cell_angstrom": [10.5, 10.5, 28.0], "elements": "Si Si Si Si O Si O O O O O O O O Si O Si O O O O Si Si O Si O Si Si O Si O Si O O Si O O Si Si O Si O O O Si O Si O O O O O O O O Si O O O Si O O O O O O Si O O O Si O O O O Hf Hf Hf O O Hf O Hf O Hf O O Hf O O Hf Hf O O Hf Hf O O Hf Hf O O O O Hf O O Hf O Hf O O Hf O O O O O O O Hf O O O O Hf Hf O O O O O Hf Hf O O O O O O O O Hf Hf O O O Li Li O Li O O Li W O O Li W Li O", "tags": "10110101010010101001100110010000001010010001110011011111001011010101111012222222211112211112212111111122111221212121221211121121221112221212222211111111111111111", "positions_angstrom": [[5.012, 8.306, 11.483], [0.029, 0.477, 6.14], [3.9, 1.711, 11.478], [1.4, 0.987, 9.786], [0.359, 4.674, 5.501], [9.906, 3.286, 10.618], [9.82, 3.483, 7.523], [9.419, 3.374, 12.182], [0.684, 6.24, 7.711], [6.563, 8.443, 10.877], [0.181, 1.954, 5.489], [3.672, 9.9, 7.792], [10.354, 7.127, 10.188], [10.15, 7.222, 5.512], [4.415, 4.002, 9.443], [7.643, 7.976, 5.59], [10.395, 5.898, 9.109], [6.54, 6.491, 7.388], [8.519, 3.264, 5.22], [5.956, 10.47, 9.39], [1.953, 6.734, 11.642], [5.299, 6.483, 8.4], [2.772, 0.63, 7.191], [3.478, 2.536, 12.803], [7.089, 9.984, 10.548], [7.267, 3.893, 7.442], [9.726, 9.904, 8.661], [2.67, 3.762, 13.426], [4.418, 3.445, 7.892], [9.18, 8.419, 6.017], [9.658, 9.838, 5.341], [4.358, 3.107, 6.321], [4.987, 6.878, 5.309], [2.139, 1.494, 8.419], [10.33, 4.371, 13.169], [1.559, 10.446, 6.349], [4.572, 6.76, 11.355], [0.732, 6.16, 6.081], [6.57, 6.749, 5.8], [5.338, 8.056, 8.677], [3.713, 6.039, 5.972], [9.44, 8.628, 7.636], [3.912, 6.239, 7.576], [4.618, 2.698, 10.369], [4.676, 9.494, 9.047], [3.486, 5.112, 13.002], [8.556, 4.02, 8.397], [9.779, 0.637, 7.585], [4.892, 0.62, 11.985], [10.069, 5.878, 12.582], [2.232, 6.563, 5.579], [0.221, 1.948, 10.32], [5.541, 5.226, 9.389], [8.453, 9.746, 9.629], [8.501, 3.213, 9.78], [0.378, 7.002, 11.757], [7.074, 5.351, 5.149], [8.817, 5.601, 8.72], [10.24, 4.261, 14.737], [9.993, 3.36, 5.912], [0.259, 4.561, 9.992], [2.55, 1.0, 10.889], [3.708, 4.437, 5.624], [0.627, 10.048, 9.49], [3.584, 1.677, 6.232], [1.285, 3.918, 12.605], [7.146, 3.866, 5.818], [3.203, 4.809, 10.245], [3.977, 9.117, 10.466], [7.454, 0.18, 11.914], [3.291, 5.818, 11.547], [5.812, 2.971, 5.588], [9.884, 2.971, 17.525], [0.805, 6.687, 22.798], [7.808, 6.687, 22.791], [4.308, 0.068, 21.32], [6.057, 2.733, 22.421], [7.807, 0.07, 21.322], [6.057, 4.203, 21.028], [9.56, 6.732, 20.835], [9.556, 2.732, 22.427], [5.085, 8.751, 12.999], [4.36, 9.612, 16.719], [7.658, 2.681, 18.767], [7.609, 9.43, 16.93], [6.059, 6.731, 20.835], [9.558, 4.204, 21.036], [3.492, 2.246, 16.24], [9.643, 5.505, 17.164], [4.291, 5.933, 18.998], [5.772, 0.065, 13.721], [7.808, 5.318, 21.318], [7.803, 3.88, 22.848], [0.844, 5.544, 19.246], [0.808, 5.32, 21.323], [8.098, 4.219, 17.599], [2.087, 3.031, 17.456], [8.101, 7.851, 18.144], [0.799, 4.244, 16.557], [1.131, 9.771, 17.548], [6.691, 9.382, 15.099], [7.697, 3.383, 15.812], [2.554, 1.484, 20.838], [2.556, 9.456, 21.037], [9.373, 1.361, 18.667], [0.74, 0.474, 19.114], [2.859, 8.568, 17.833], [0.805, 0.07, 21.323], [6.059, 1.48, 20.838], [6.234, 6.762, 18.624], [2.554, 6.734, 20.84], [6.796, 4.902, 13.542], [4.307, 5.319, 21.319], [4.75, 2.687, 17.737], [4.309, 6.685, 22.793], [5.779, 8.413, 17.642], [9.556, 9.455, 21.032], [4.308, 3.878, 22.846], [4.407, 0.246, 19.22], [6.058, 9.452, 21.031], [5.936, 1.4, 18.734], [7.771, 0.151, 19.158], [6.381, 5.357, 17.248], [0.807, 1.438, 22.798], [7.913, 5.526, 19.257], [9.656, 6.735, 18.751], [2.557, 2.732, 22.423], [6.229, 0.386, 17.063], [7.806, 9.129, 22.848], [0.804, 9.13, 22.849], [4.028, 8.267, 15.45], [2.014, 5.89, 16.836], [2.412, 6.745, 18.622], [2.556, 7.983, 22.425], [4.308, 9.127, 22.847], [0.808, 3.88, 22.851], [9.542, 10.394, 17.163], [7.808, 1.437, 22.797], [2.674, 0.471, 16.942], [4.306, 1.436, 22.792], [2.557, 4.205, 21.034], [9.557, 1.483, 20.841], [6.058, 7.981, 22.421], [9.556, 7.981, 22.421], [4.45, 0.699, 15.094], [6.758, 1.967, 13.663], [0.104, 8.367, 12.623], [7.9, 7.655, 9.0], [5.532, 7.785, 14.568], [4.839, 3.63, 15.229], [2.527, 7.365, 15.694], [0.577, 8.078, 18.508], [8.983, 8.35, 15.256], [2.513, 1.662, 18.95], [10.201, 9.139, 14.295], [2.301, 3.493, 14.977], [1.092, 9.092, 15.431], [4.703, 4.562, 17.6], [6.477, 3.526, 14.527], [8.485, 1.424, 12.818], [9.707, 0.27, 13.978]]}, "structure_after_r2SCAN": {"cell_angstrom": [10.5, 10.5, 28.0], "elements": "Si Si Si Si O Si O O O O O O O O Si O Si O O O O Si Si O Si O Si Si O Si O Si O O Si O O Si Si O Si O O O Si O Si O O O O O O O O Si O O O Si O O O O O O Si O O O Si O O O O Hf Hf Hf O O Hf O Hf O Hf O O Hf O O Hf Hf O O Hf Hf O O Hf Hf O O O O Hf O O Hf O Hf O O Hf O O O O O O O Hf O O O O Hf Hf O O O O O Hf Hf O O O O O O O O Hf Hf O O O Li Li O Li O O Li W O O Li W Li O", "tags": "10110101010010101001100110010000001010010001110011011111001011010101111012222222211112211112212111111122111221212121221211121121221112221212222211111111111111111", "positions_angstrom": [[5.18, 8.304, 11.447], [0.029, 0.477, 6.14], [3.887, 1.75, 11.487], [1.396, 1.016, 9.79], [0.359, 4.674, 5.501], [9.938, 3.349, 10.62], [9.82, 3.483, 7.523], [9.479, 3.527, 12.182], [0.684, 6.24, 7.711], [6.703, 8.42, 10.753], [0.181, 1.954, 5.489], [3.672, 9.9, 7.792], [10.273, 7.192, 10.157], [10.15, 7.222, 5.512], [4.465, 3.982, 9.428], [7.643, 7.976, 5.59], [10.375, 5.93, 9.078], [6.54, 6.491, 7.388], [8.519, 3.264, 5.22], [5.976, 10.489, 9.333], [2.032, 6.838, 11.35], [5.299, 6.483, 8.4], [2.772, 0.63, 7.191], [3.506, 2.709, 12.731], [7.108, 10.028, 10.482], [7.267, 3.893, 7.442], [9.726, 9.904, 8.661], [2.728, 3.961, 13.312], [4.418, 3.445, 7.892], [9.18, 8.419, 6.017], [9.658, 9.838, 5.341], [4.358, 3.107, 6.321], [4.987, 6.878, 5.309], [2.139, 1.494, 8.419], [10.41, 4.557, 13.12], [1.559, 10.446, 6.349], [4.685, 6.789, 11.19], [0.732, 6.16, 6.081], [6.57, 6.749, 5.8], [5.258, 8.053, 8.643], [3.713, 6.039, 5.972], [9.44, 8.628, 7.636], [3.912, 6.239, 7.576], [4.644, 2.664, 10.35], [4.692, 9.501, 9.04], [3.502, 5.316, 12.876], [8.556, 4.02, 8.397], [9.779, 0.637, 7.585], [4.779, 0.636, 12.109], [10.183, 6.061, 12.491], [2.232, 6.563, 5.579], [0.232, 1.999, 10.338], [5.584, 5.199, 9.363], [8.52, 9.896, 9.683], [8.529, 3.244, 9.8], [0.509, 7.159, 11.655], [7.074, 5.351, 5.149], [8.817, 5.601, 8.72], [10.408, 4.594, 14.682], [9.993, 3.36, 5.912], [0.281, 4.622, 9.975], [2.541, 1.036, 10.901], [3.708, 4.437, 5.624], [0.637, 10.074, 9.492], [3.584, 1.677, 6.232], [1.331, 4.048, 12.515], [7.146, 3.866, 5.818], [3.24, 4.805, 10.178], [4.101, 9.169, 10.524], [7.35, 0.208, 11.877], [3.361, 5.912, 11.38], [5.812, 2.971, 5.588], [10.228, 3.516, 17.316], [1.172, 7.21, 22.555], [8.175, 7.21, 22.548], [4.675, 0.591, 21.077], [6.424, 3.256, 22.178], [8.174, 0.593, 21.079], [6.424, 4.726, 20.785], [9.927, 7.255, 20.592], [9.924, 3.255, 22.184], [5.388, 8.664, 12.961], [4.705, 10.317, 16.776], [8.028, 3.255, 18.524], [7.972, 9.939, 16.719], [6.426, 7.254, 20.592], [9.925, 4.727, 20.794], [3.774, 2.821, 16.165], [9.967, 6.059, 16.908], [4.66, 6.472, 18.746], [5.724, 0.123, 13.758], [8.175, 5.841, 21.075], [8.17, 4.403, 22.605], [1.197, 6.04, 18.971], [1.175, 5.843, 21.08], [8.43, 4.747, 17.275], [2.454, 3.693, 17.42], [8.455, 8.407, 17.979], [1.134, 4.798, 16.43], [1.413, 10.288, 17.33], [7.2, 9.781, 14.893], [7.849, 3.726, 15.598], [2.921, 2.007, 20.595], [2.923, 9.979, 20.794], [9.721, 1.905, 18.447], [1.054, 0.986, 18.908], [3.19, 9.039, 17.495], [1.172, 0.593, 21.08], [6.426, 2.003, 20.595], [6.608, 7.287, 18.394], [2.921, 7.258, 20.597], [7.059, 4.952, 13.149], [4.674, 5.842, 21.076], [5.134, 3.256, 17.568], [4.676, 7.208, 22.55], [6.139, 8.928, 17.411], [9.923, 9.978, 20.789], [4.675, 4.401, 22.603], [4.841, 0.714, 18.922], [6.425, 9.976, 20.788], [6.349, 1.986, 18.521], [8.144, 0.71, 18.939], [6.752, 5.953, 16.951], [1.174, 1.961, 22.555], [8.267, 6.025, 18.988], [10.004, 7.251, 18.52], [2.924, 3.255, 22.18], [6.626, 0.917, 16.869], [8.173, 9.652, 22.605], [1.171, 9.653, 22.606], [4.548, 9.227, 15.181], [2.391, 6.474, 16.55], [2.761, 7.243, 18.367], [2.923, 8.506, 22.182], [4.675, 9.65, 22.604], [1.174, 4.403, 22.608], [9.905, 10.928, 16.936], [8.174, 1.96, 22.554], [2.93, 1.08, 16.923], [4.674, 1.959, 22.549], [2.924, 4.728, 20.791], [9.924, 2.006, 20.598], [6.425, 8.504, 22.178], [9.923, 8.504, 22.178], [4.749, 1.27, 15.153], [6.776, 2.076, 13.566], [0.372, 8.552, 12.48], [8.145, 7.39, 10.145], [6.037, 8.102, 14.729], [5.033, 4.126, 15.003], [3.084, 8.169, 15.626], [0.939, 8.6, 18.317], [9.443, 8.694, 15.173], [2.714, 2.236, 18.758], [10.566, 9.482, 14.111], [2.443, 3.84, 14.889], [1.498, 9.652, 15.192], [5.086, 5.132, 17.375], [6.634, 3.722, 14.292], [8.424, 1.426, 12.729], [9.946, 0.552, 13.704]]}, "run_times": ["melt and quench of 2 cells with the learned potential PET-MAD, 64 runs (161 atoms): 2,930 to 5,419 s each on 4 vCPUs (AMD EPYC, Intel Xeon).", "r²SCAN relaxation, 127 runs (161 atoms): 95 to 744 s each on 16 vCPUs (AMD EPYC, Intel Xeon).", "HSE06 single point, 4 runs (161 atoms): 447 to 603 s each on 16 vCPUs (AMD EPYC, Intel Xeon)."]}